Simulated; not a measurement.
{"formula": "Al2SiO5", "space_group": "Pnma", "property": "large polarons", "method": {"name": "r²SCAN, by Fröhlich's model and Feynman's solution of it, from the band masses, the Born charges and the vibrations at Γ", "program": "dft", "known_error": "In our tests on six simple semiconductors and halides, the electrons' coupling lay within 20% of the value that follows from measurements in five (listed by Devreese, arXiv:cond-mat/0004497) and was half of it in CuCl (whose measured phonon we took from memory), and holes, edges of d or f bands and compounds of Pb, Bi or Po weren't tested."}, "notes": ["Masses are in electron masses, at the polar phonons' energy from each band edge, and α is the Fröhlich coupling. The model leaves out short-range forces, which can trap a carrier whatever its α.", "Here k is in the reciprocal vectors of the cell that is given.", "The remaining notes are on the crystal's structure and ground state.", "The gap in r²SCAN is typically 20 to 30% too narrow, by our tests."], "structure": {"cell": {"a": 7.68, "b": 5.766, "c": 7.5}, "sites": [["Al", "4a", 0, 0, 0], ["Al", "4c", 0.1548, 0.25, 0.3574], ["Si", "4c", 0.3403, 0.25, 0.8464], ["O", "4c", 0.0018, 0.25, 0.5231], ["O", "4c", 0.0665, 0.25, 0.143], ["O", "4c", 0.4091, 0.25, 0.6399], ["O", "8d", 0.2227, 0.0142, 0.8743]], "relaxed_in": "r²SCAN", "starting_structure": "a measured one from the Crystallography Open Database"}, "values": {"electron_frohlich_coupling": 1.8, "electron_polaron_binding_meV": 172, "electron_polaron_mass_m_e": 0.62, "hole_frohlich_coupling": null, "hole_polaron_binding_meV": null, "hole_polaron_mass_m_e": null, "mean_longitudinal_polar_phonon_meV": 94}, "ground_state": {"method": "r²SCAN", "program": "dft", "energy_above_hull_meV_per_atom": 0, "magnetic_order": "none"}, "notes_on_the_results": {"notes": ["ε∞ is 2.74 and ε₀ is 6.98, and 1/ε∞ − 1/ε₀, as a mean over directions, is 0.221. The longitudinal polar modes that screen most lie between 59 and 151 meV.", "Electrons, at Γ: the conductivity mass is 0.44, and α uses ⟨√m⟩² = 0.43. Summed over the polar modes, α is 1.80, and with a mean phonon of 94 meV the length √(ħ/2mω) is 9.7 Å. The polaron is bound by 172 meV, and its mass is 0.62.", "Holes, at a point near k = (0, 0.21, 0.31): the conductivity mass is 4.9, and α uses ⟨√m⟩² = 4.2. Summed over the polar modes, α is 5.62, and with a mean phonon of 93 meV the length √(ħ/2mω) is 3.1 Å. The polaron is bound by 581 meV, and its mass is 28. By direction and band, the masses run from about 2.6 to 10 or more, so one mass stands for them only roughly. The polaron's binding and mass are unsure, since so strongly coupled a carrier may well trap itself and hop, which a large polaron's model doesn't describe. None of these numbers for the holes counts as a value, since in some directions their band turns back short of the energy at which its mass is fitted, so that the fitted masses jump from one direction to the next.", "Each band within 0.12 eV of an edge is calculated out to 0.4 Å⁻¹ from it, and interpolated smoothly between the calculated directions. The conductivity mass is from the carriers' mean squared speed in those bands, by Boltzmann's weights. Their kT is set to two fifths of the phonons' energy, so that a parabolic band's current would be carried at that energy.", "For the coupling and the range of masses, a band is taken as a parabola in each direction, which understates α and the polaron's mass where it flattens further out. Where it doesn't reach the phonons' energy, the parabola is fitted where it comes nearest to that, and is rough. In the coupling, a split-off band counts by its Boltzmann factor at 300 K, or is left out if it's over 0.04 eV away and flat in some direction. A polaron's mass is the conductivity mass times the factor that Feynman's whole solution gives for the ellipsoid that best fits its band."]}, "run_times": {"this_property": ["r²SCAN DFPT Γ-point phonons, permittivity and Born charges with their ground state (32 atoms, 36 k-points): 5.9 min on 16 vCPUs (AMD EPYC).", "r²SCAN single point with band energies, 2 runs (32 atoms, 36 k-points): 8 s (bands at 56 k-points) and 17 s (bands at 203 k-points) on 16 vCPUs (AMD EPYC).", "Together these used 1.7 vCPU-hours."]}}